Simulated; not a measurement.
{"formula": "BaSrGeS4", "space_group": "P2_1/m", "property": "point defect", "of": {"defect": "S vacancy", "site": ["S", "4f", 0.4998, 0.0051, 0.2503]}, "method": {"name": "HSE06 supercell at one k-point, with the atoms held where r²SCAN+rVV10 left them after a search in PBEsol, and corrected for its size", "program": "VASP 6.6.1, with our DFT code for the band gap and the permittivities, and pydefect 0.10.1 for the correction", "known_error": "Seven anion vacancies' levels were 0.5 eV from measured ones on average."}, "notes": ["Only the nearest neighbours are listed, so longer bonds may be left out.", "The remaining notes are on the crystal's structure and ground state.", "The gap in r²SCAN+rVV10 is typically 20 to 30% too narrow, by our tests."], "caution": "Some of these results are doubtful; see the notes after them.", "structure": {"cell": {"a": 6.724, "b": 6.733, "c": 8.546, "beta": 108.42}, "sites": [["Ba", "2e", 0.2244, 0.25, 0.4287], ["Sr", "2e", 0.2756, 0.25, 0.9479], ["Ge", "2e", 0.7166, 0.25, 0.8045], ["S", "2e", 0.898, 0.25, 0.0686], ["S", "2e", 0.9101, 0.25, 0.6371], ["S", "4f", 0.4998, 0.0051, 0.2503]], "relaxed_in": "r²SCAN+rVV10", "starting_structure": "a calculated one from the Alexandria database"}, "values": {"host_band_gap_eV": 3.54, "stable_charges": [2, 0], "further_charges_may_be_stable": true, "transition_levels": [{"charges": "+2/0", "above_valence_band_eV": 1.31, "below_conduction_band_eV": 2.23}]}, "ground_state": {"method": "r²SCAN+rVV10", "program": "our DFT code", "energy_above_hull_meV_per_atom": 0, "magnetic_order": "none"}, "notes_on_the_results": {"notes": ["By its imaginary polar vibration the perfect crystal would distort at 0 K, and these numbers are for the undistorted form.", "Charges from +2 to 0 were calculated, in a supercell of 56 atoms whose images lie 11.3 Å apart. There, at one mean-value k-point, away from Γ, VASP relaxed seven defect structures with PBEsol, and then, with r²SCAN+rVV10, the best at each charge that the defect held. A relaxation stops, often at its first step in the second functional, once it is predicted to gain under 4 meV more in the first or 8 meV in the second, and that gain is counted. One that runs out of steps may have up to 50 meV left. The size correction (after Kumagai and Oba) uses a static permittivity taken as 10 to 90 by axis. In our DFT code's perturbation theory with r²SCAN a polar vibration is imaginary, at 31i cm⁻¹, so the crystal has no static permittivity of its own, and that vibration is taken as real and very soft. Of three sites it is on the one that is lowest at a charge of +2, by 0.51 and 0.87 eV in PBEsol. Its other charges were started only there, and on another site its levels may differ.", "VASP then ran HSE06 on three of the defect's structures and on the perfect cell, with the atoms held. Those are the states that were stable in r²SCAN or might become so, and the hybrid hasn't tested any other charge. The valence-band top is the perfect cell's highest level, moved by r²SCAN's step from its k-point to the true top, and the gap of 3.5 eV is HSE06's by our DFT code.", "As the Fermi level rises through the gap, the defect's charge goes from +2 to 0. (+2/0) lies 1.31 eV above the valence-band top and 2.23 eV below the conduction-band bottom. It takes more than one electron at once (negative U), and there the charge +1 lies 0.33 eV higher. No negative state was found to be stable in the gap.", "Counting from the valence-band top, the study from r²SCAN+rVV10's energies, in the same gap, has (+2/0) at 1.16 eV.", "At a charge of +2, one Ge atom nearby moves 1.0 Å away from the site, and then has 4 S at 2.15 to 2.46 Å. At a charge of 0, its nearest Ge (at first 2.20 Å away) moves about 0.45 Å inwards.", "No run was made at a negative charge, since the search stops where PBEsol shows no level of the defect's own for more electrons, so such a state isn't ruled out.", "HSE06 often makes so wide a gap too narrow, by a few tenths of an eV or, in the widest, by over 2 eV, so levels may lie further from one edge or both than is given, and one just inside the true gap may be missed."]}, "run_times": {"this_property": ["Our DFT code, r²SCAN single point, 2 runs (14 atoms): 8 s (24 k-points) and 26 s (96 k-points) on 4 vCPUs (AMD EPYC).", "Our DFT code, r²SCAN single point with band energies, 2 runs (14 atoms, 24 k-points): 8 s (bands at 37 k-points) and 10 s (bands at 84 k-points) on 16 vCPUs.", "Our DFT code, HSE06 single point with band energies (14 atoms, 24 k-points, bands at 4 k-points): 2.0 min on 16 vCPUs (AMD EPYC).", "Our DFT code, r²SCAN single point with band energies (14 atoms, 60 k-points, bands at 4 k-points): 14 s on 4 vCPUs (AMD EPYC).", "Our DFT code, r²SCAN DFPT Γ-point phonons, permittivity and Born charges with their ground state (14 atoms, 48 k-points, further k-points of its own for the field's response): 77 s on 16 vCPUs (AMD EPYC).", "pydefect, finite-size charge corrections, 10 runs: 2 to 4 s each on 4 vCPUs, summing to 28 s.", "Its runs, timed or not, include those on the perfect crystal, and the semilocal search for the defect's structures."]}}